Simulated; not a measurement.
{"formula": "ScCrO3", "space_group": "Pnma", "property": "surface energy and band edges", "of": {"face": "(1 0 0)", "termination": "2 O, with ScO at 0.67 Å beneath it as cut"}, "method": {"name": "r²SCAN+U (U = 1 eV on Cr) on a slab, with HSE06 for the band edges that are marked so", "program": "dft", "known_error": "Magnets with a gap are untested, and on ten faces of other crystals ionisation energies were on average 0.8 eV too low in r²SCAN and 0.4 eV off in HSE06, and up to 1.7 and 1.1 too low. No slab in those tests had a U."}, "notes": ["Those differ slightly, which adds to the error of any difference between the runs, and can by itself fail a check.", "The slab was started in the crystal's magnetic order, and no other was tried at the face.", "The band edges are the crystal's own, and leave out the face's states in the gap.", "The moments are sizes, for each element's outermost atoms, however deep those lie. Each is within a sphere whose radius is about 0.4 of its atom's shortest bond, so a change in that bond at the face changes the value by that alone.", "The cut breaks 16.1 Sc–O (2.14 to 2.35 Å) and 10.8 Cr–O (1.97 Å) bonds per nm², for the two new faces together.", "With a U, the d or f electrons at a face may have several states, and no other was sought.", "The slab is bare and stoichiometric. A learned potential (PET-OMat) chose its cut and starting positions, from which r²SCAN+U relaxed it, with its middle held. A reconstruction may have been missed.", "The remaining notes are on the crystal's structure and ground state.", "In our tests on oxides, the gap in r²SCAN with a U missed measured ones by 0.5 eV on average, and was about as often too wide as too narrow.", "r²SCAN+U can choose the wrong magnetic order, or give one to a crystal that really has none."], "values": {"surface_energy_J_per_m2": 1.91, "ionisation_energy_eV": 5.6, "electron_affinity_eV": 2.7, "ionisation_energy_hse06_eV": 6.46, "electron_affinity_hse06_eV": 2.12, "gap_at_face_eV": 1.83, "filled_surface_states_above_valence_top_eV": 0.28, "empty_surface_states_below_conduction_bottom_eV": 0.79, "tensile_surface_stress_averaged_over_directions_N_per_m": 0.7, "outer_atoms_move_out_from_slab_middle_A": {"O": -0.2}, "moment_within_spheres_of_topmost_atoms_μB": {"Cr": 2.27}, "their_moment_within_spheres_in_the_crystal_μB": {"Cr": 2.36}}, "structure": {"cell": {"a": 5.359, "b": 7.403, "c": 5.026}, "sites": [["Sc", "4c", 0.0718, 0.25, 0.4748], ["Cr", "4a", 0, 0, 0], ["O", "4c", 0.4395, 0.25, 0.6388], ["O", "8d", 0.1911, 0.5701, 0.6847]], "relaxed_in": "r²SCAN+U (U = 1 eV on Cr)", "starting_structure": "a calculated one from the Materials Project", "slab": {"atoms": 60, "thickness_A": 16.1, "surface_cell": {"a": 5.03, "b": 7.4, "gamma": 90.0}}}, "ground_state": {"method": "r²SCAN+U", "program": "dft", "energy_above_hull_meV_per_atom": 23, "magnetic_order": "antiferromagnetic"}, "run_times": {"this_property": ["The learned potential PET-OMat, first guess at the structure, which DFT may not use (20 atoms): 11 s on 4 vCPUs (AMD EPYC).", "The learned potential PET-OMat, screening and relaxations of candidate slabs, 5 runs: from 96 s (at most 96 atoms, 1 face) to 7.0 min (at most 200 atoms, 3 faces) on 16 vCPUs, summing to 17 min.", "r²SCAN+U relaxation in a fixed cell, 8 runs (spin-polarised, cell with vacuum): from 59 s (40 atoms, 12 k-points, 6 steps) to 3.0 min (120 atoms, 6 k-points, 5 steps) on 16 vCPUs, summing to 14 min.", "r²SCAN+U single point, 14 runs (spin-polarised): from 24 s (40 atoms, 6 k-points, cell with vacuum) to 2.5 min (60 atoms, 16 k-points, cell with vacuum) on 16 vCPUs, summing to 17 min.", "r²SCAN+U single point, 4 runs (20 atoms, spin-polarised): from 23 s (4×4×4 k-mesh) to 38 s (60 k-points) on 4 vCPUs (AMD EPYC), summing to 1.9 min.", "r²SCAN+U single point with band energies, 4 runs (spin-polarised, cell with vacuum): from 1.7 min (60 atoms, 12 k-points, bands at 22 k-points) to 4.6 min (80 atoms, 12 k-points, bands at 22 k-points) on 16 vCPUs (AMD EPYC), summing to 14 min.", "r²SCAN+U single point with band energies (20 atoms, 32 k-points, bands at 1 k-point, spin-polarised): 16 s on 4 vCPUs (AMD EPYC).", "HSE06 single point with band energies (20 atoms, 32 k-points, bands at 1 k-point, spin-polarised): 46 s on 16 vCPUs (AMD EPYC).", "HSE06 single point (80 atoms, 4 k-points, spin-polarised, cell with vacuum): 70 min on 32 vCPUs (AMD EPYC).", "HSE06 single point, 3 runs (6 k-points, spin-polarised, cell with vacuum): from 16 min (40 atoms) to 57 min (60 atoms) on 16 vCPUs (AMD EPYC), summing to 2.0 h.", "r²SCAN+U single point (60 atoms, 121 k-points, spin-polarised, cell with vacuum): 49 min on 32 vCPUs (AMD EPYC).", "Together these used 113 vCPU-hours.", "These runs were for 5 cuts of its faces together."]}}